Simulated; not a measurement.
{"formula": "ScInTeO6", "space_group": "P-31c", "property": "relaxed structure and formation energy", "method": {"name": "r²SCAN", "program": "dft", "known_error": "On oxides and halides in our tests, it missed measured formation enthalpies by 0.07 eV per atom and volumes by 1% on average. Its competing phases and elements may have used any of our builds. Put on one zero, their energies agreed within 0.13 meV per atom in nine of ten, but about one magnetic run in fifty ended in another state."}, "notes": ["A learned potential took the relaxation's first steps, and DFT finished it. No distortion of lower symmetry was looked for, except any that an order of spins or orbitals brings, so the crystal may be unstable against one.", "The values with spin–orbit coupling rest on a further run, with no atom moved. All the others leave it out.", "The hull is built from a list of measured and predicted phases of these elements, in the same method. Most of those were relaxed by a learned potential and then loosely by DFT, which in a few left the potential's cell as it was.", "In our tests the cohesive energies of 22 transition metals missed by 0.4 eV per atom on average, and a compound carries its elements' errors in proportion.", "Our list of phases has no other structure of this formula, so none was compared.", "The gap in r²SCAN is typically 20 to 30% too narrow, by our tests."], "structure": {"cell": {"a": 5.261, "c": 9.054}, "sites": [["Sc", "2c", "1/3", "2/3", 0.25], ["In", "2b", 0, 0, 0], ["Te", "2d", "2/3", "1/3", 0.25], ["O", "12i", 0.0244, 0.363, 0.633]], "relaxed_in": "r²SCAN", "before_relaxation": {"source": "a calculated one from the Alexandria database", "space_group": "P-31c", "cell": {"a": 5.323, "c": 9.183}, "sites": [["Sc", "2c", "1/3", "2/3", 0.25], ["In", "2b", 0, 0, 0], ["Te", "2d", "2/3", "1/3", 0.25], ["O", "12i", 0.0227, 0.3631, 0.6333]]}}, "values": {"formation_energy_eV_per_atom": -2.067, "energy_above_hull_meV_per_atom": 72, "cohesive_energy_eV_per_atom": 4.93, "band_gap_eV": 2.65, "gap_is_direct": false, "least_direct_gap_eV": 2.72, "density_g_per_cm3": 5.87, "volume_Å3_per_atom": 12.06, "magnetic_order": "none", "formation_energy_with_spin_orbit_eV_per_atom": -2.058, "band_gap_with_spin_orbit_eV": 2.66, "least_direct_gap_with_spin_orbit_eV": 2.73, "dimensions_of_bonding": 3, "is_polar": false, "nearest_neighbours_Å": {"Te–O": 1.93, "Sc–O": 2.1, "In–O": 2.21}, "neighbours": {"Sc": "6 O at 2.10 Å [ScO₆ octahedron, angles 78 to 97°]", "In": "6 O at 2.21 Å [InO₆ octahedron, angles 87 to 93°]", "Te": "6 O at 1.93 Å [TeO₆ octahedron, angles 86 to 93°]", "O": "1 Te at 1.93 Å, 1 Sc at 2.10 Å and 1 In at 2.21 Å"}, "shortest_distances_of_other_pairs_Å": {"Sc–In": 3.79}, "lowest_mixture_of_other_formulas": [{"formula": "In2TeO6", "space_group": "P321", "share_of_atoms": 0.5, "formation_energy_eV_per_atom": -1.581, "structure_is_from": "the Materials Project"}, {"formula": "Sc2TeO6", "space_group": "P321", "share_of_atoms": 0.5, "formation_energy_eV_per_atom": -2.696, "structure_is_from": "the Materials Project"}], "energy_above_that_mixture_meV_per_atom": 72}, "notes_on_the_results": {"notes": ["Through its 6 O, Sc shares edges with 3 Te, and corners with 6 In. Through its 6 O, In shares corners with 6 Sc and 6 Te. Through its 6 O, Te shares edges with 3 Sc, and corners with 6 In.", "The formation energy is relative to hcp Sc (ferromagnetic in r²SCAN, unlike the real metal; the moments lower that metal by about 40 meV per Sc atom), tetragonal In, trigonal Te and O₂ molecules.", "No moments survive from a start with parallel spins.", "The band gap is indirect, from a point near k = (0.46, −0.23, 0.33) to Γ. The least direct gap lies at Γ. Here k is in the reciprocal axes of the conventional cell."]}, "run_times": {"relaxation_and_ground_state": ["The learned potential PET-MAD, first guess at the structure, which DFT may not use (18 atoms): 13 s on 4 vCPUs (AMD EPYC).", "r²SCAN single point, 3 runs (18 atoms): from 9 s (48 k-points) to 13 s (196 k-points) on 4 vCPUs (AMD EPYC), summing to 32 s.", "r²SCAN relaxation (18 atoms, 48 k-points, 5 steps): 13 s on 4 vCPUs (AMD EPYC).", "r²SCAN single point with band energies, 3 runs (18 atoms, 48 k-points): from 9 s (bands at 12 k-points) to 13 s (bands at 52 k-points) on 4 vCPUs (AMD EPYC), summing to 34 s.", "r²SCAN+SOC single point with band energies (18 atoms, 48 k-points, bands at 9 k-points): 9 s on 16 vCPUs (AMD EPYC).", "Together these used 8.5 vCPU-minutes."]}}